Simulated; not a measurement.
{"formula": "Sr2NiTiO6", "space_group": "Fm-3m", "property": "electric field gradients and quadrupole couplings", "method": {"name": "r²SCAN+U (U = 2.4 eV on Ni and 1.4 eV on Ti)", "program": "dft", "known_error": "In our tests on 74 crystals, none a known magnet or with a U, 83 quadrupole couplings lay typically 10% from the measured ones, but small ones can be far off, and in four salts with nearly degenerate d orbitals Fe's Mössbauer splittings were mostly 1.6 to 3 times too large."}, "notes": ["The gradients are for atoms at rest. Vzz is the tensor's principal value of largest size. A coupling is the size of eQVzz/h, for the isotope's tabulated quadrupole moment Q (Stone, IAEA, INDC(NDS)-0833, 2021).", "The remaining notes are on the crystal's structure and ground state.", "In a compound of low-spin Fe, Co or Ni without moments, the gap in r²SCAN+U can be too wide as well as too narrow."], "structure": {"cell": {"a": 7.644}, "sites": [["Sr", "8c", 0.25, 0.25, 0.25], ["Ni", "4a", 0, 0, 0], ["Ti", "4b", 0.5, 0.5, 0.5], ["O", "24e", 0.2453, 0, 0]], "relaxed_in": "r²SCAN+U (U = 2.4 eV on Ni and 1.4 eV on Ti)", "starting_structure": "a calculated one from the Alexandria database"}, "values": {"sites": {"Sr": {"Vzz_1e21_V_per_m2": 0.0}, "Ni": {"Vzz_1e21_V_per_m2": 0.0}, "Ti": {"Vzz_1e21_V_per_m2": 0.0}, "O": {"Vzz_1e21_V_per_m2": 12.7, "asymmetry": 0.0, "Vzz_axis": "along ⟨100⟩ (along its bonds to Ni and Ti)", "isotope": "17O", "quadrupole_coupling_size_MHz": 7.84, "highest_NQR_line_MHz": 2.35}}}, "ground_state": {"method": "r²SCAN+U", "program": "dft", "energy_above_hull_meV_per_atom": 68, "magnetic_order": "none"}, "notes_on_the_results": {"notes": ["Among the atoms of O, Vzz lies along 3 different directions.", "By Löwdin's projections, O's p orbital along the axis of Vzz holds 1.45 electrons, and the two across it 1.75 each on average. These counts move charge from anions to cations, so they compare only between sites with like neighbours, and to about 0.03 electron. In our tests such counts followed large changes of a gradient, but not always those of about 10%."]}, "run_times": {"this_property": ["r²SCAN+U single point with electric field gradients (10 atoms, 7×7×7 k-mesh): 7 s on 4 vCPUs (AMD EPYC).", "r²SCAN+U single point (10 atoms, 7×7×7 k-mesh): 7 s on 4 vCPUs (AMD EPYC).", "Together these used 56 vCPU-seconds."]}}